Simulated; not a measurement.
{"formula": "Y2Ga2Te", "space_group": "R-3m", "property": "electron–phonon coupling and superconductivity", "method": {"name": "Harmonic phonons and their coupling to the electrons by linear response in r²SCAN, without spin–orbit coupling, and then the isotropic Eliashberg equations, with an assumed μ* of 0.13, the conventional value (arXiv:cond-mat/9604124), which we take at the phonons' root mean square energy", "program": "dft", "known_error": "In our tests on 39 superconductors it gave 0.3 to 5.5 times the measured transition temperature, and typically 1.3 times, on 20 its λ was typically 1.5 times the value inferred from experiment, and a few metals that hardly superconduct, or don't, got transitions of up to 12 K."}, "notes": ["The mesh of phonons stands for a supercell 13 Å wide. The electrons' smearing of 0.4 eV, with which the phonons were calculated, can hide a weak charge-density wave. For the sums over the Fermi surface, the phonons and their coupling were interpolated onto a much denser mesh.", "With an eighth of the points on the mesh for the Fermi surface, λ comes out within 1%. The full mesh's density of states is within 3% of the converged one. The phonons' own mesh wasn't refined. At q = (0, 0, 1.5) and q = (0.5, 0, 0.5) in the reciprocal axes of the cell that is given, where a distortion would double the primitive cell, the phonons are merely interpolated, so an instability there could be missed.", "A transition temperature of zero means that none was found down to 0.1 K."], "structure": {"cell": {"a": 4.189, "c": 24.037}, "sites": [["Y", "6c", 0, 0, 0.4158], ["Ga", "6c", 0, 0, 0.1798], ["Te", "3a", 0, 0, 0]], "relaxed_in": "r²SCAN", "starting_structure": "a guess, made by putting other elements into another crystal's structure, and relaxing or resizing it with learned potentials"}, "values": {"electron_phonon_coupling_lambda": 0.12, "lambda_by_the_element_that_moves": {"Y": 0.06, "Ga": 0.05, "Te": 0.02}, "three_lowest_branches_share_of_lambda_percent": 16, "most_strongly_coupled_share_of_the_zone_that_gives_half_of_lambda_percent": 28, "superconducting_temperature_K": 0.0, "superconducting_temperature_at_other_mu_star_K": {"0.10": 0, "0.16": 0}, "superconducting_temperature_anisotropic_K": 0.0, "sommerfeld_coefficient_with_phonon_enhancement_mJ_per_K2_per_mol_of_formula_units": 2.0, "states_of_both_spins_at_fermi_level_per_eV_per_atom": 0.15, "plasma_energy_eV": 2.4, "root_mean_square_fermi_speed_1e6_m_per_s": 0.59, "coupling_weighted_logarithmic_mean_phonon_energy_meV": 17, "coupling_weighted_root_mean_square_phonon_energy_meV": 18, "lambda_times_mean_square_phonon_energy_meV2": 42, "phonon_energy_below_which_half_of_lambda_lies_meV": 19, "highest_phonon_energy_meV": 31}, "ground_state": {"method": "r²SCAN", "program": "dft", "energy_above_hull_meV_per_atom": 0, "magnetic_order": "none"}, "run_times": {"this_property": ["r²SCAN single point, 2 runs (5 atoms): 4 s (100 k-points) and 8 s (722 k-points) on 4 vCPUs (Intel Xeon).", "r²SCAN relaxation (5 atoms, 392 k-points, 2 steps): 9 s on 4 vCPUs (Intel Xeon).", "r²SCAN DFPT electron–phonon coupling with its ground state, Boltzmann resistivity and Eliashberg equations (5 atoms, 432 k-points, 16-point q-mesh, 8,192-point fine k- and q-mesh): 4.3 min on 60 vCPUs (Intel Xeon).", "Together these used 4.3 vCPU-hours."]}}